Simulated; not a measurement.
{"formula": "TiRhPtIn", "space_group": "I-4m2", "property": "orbital make-up of the electronic states", "method": {"name": "r²SCAN, with Löwdin's projections of the states", "program": "our DFT code", "known_error": "In our tests on 61 crystals, our DFT code and VASP agreed within 0.05 eV on a centre and 1 point on a share nine times in ten, but another choice of orbitals often changes a share by 10 to 60% of itself, and typically moves a centre by 0.1 eV, or by 0.3 for an early metal's d and 0.7 for a metal's p."}, "notes": ["Our DFT code projects the states on free atoms' orbitals, made orthogonal by Löwdin's method, and our own script averages over energy, so counts and shares are approximate.", "A shell's centre is the mean energy of the middle 80% of its filled states, over all its element's atoms, and its marks are the means around their 10% and 90% points. Its count includes its share of the bonds, so a formally empty shell has one too.", "Energies are from the Fermi level, and states are counted down to −12 eV, or −17 for Ti 3d, In 5s and In 5p. A shell may have gaps between its marks, so its centre is a mean and needn't be a level. Weight in a distant band can pull a mark far out, and the centre too.", "Densities of states are of both spins, and are converged to about 5%, except beside narrow peaks and in dips. Those at the Fermi level are averaged over about 0.1 eV, so beside a steep edge they take in its tail.", "The rest of the states lies in shells that aren't named, such as most elements' outer s, or in no orbital, as between the atoms. Most metals' empty p shells aren't projected on, so their neighbours' counts and shares take in part of that weight.", "These states are calculated without spin–orbit coupling, which would split In 5p and Pt 5d."], "structure": {"cell": {"a": 4.113, "c": 7.495}, "sites": [["Ti", "2a", 0, 0, 0], ["Rh", "2c", 0, 0.5, 0.25], ["Pt", "2d", 0, 0.5, 0.75], ["In", "2b", 0, 0, 0.5]], "relaxed_in": "r²SCAN", "starting_structure": "a calculated one from the Alexandria database"}, "values": {"filled_shells": {"Ti 3d": {"electrons_per_atom": 2.8, "centre_eV": -2.66, "lower_mark_eV": -5.6, "upper_mark_eV": -0.6}, "Rh 4d": {"electrons_per_atom": 8.4, "centre_eV": -2.96, "lower_mark_eV": -5.1, "upper_mark_eV": -1.7}, "Pt 5d": {"electrons_per_atom": 8.9, "centre_eV": -4.24, "lower_mark_eV": -5.6, "upper_mark_eV": -2.2}, "In 5s": {"electrons_per_atom": 1.1, "centre_eV": -7.12, "lower_mark_eV": -9.1, "upper_mark_eV": -2.2}, "In 5p": {"electrons_per_atom": 2.4, "centre_eV": -4.01, "lower_mark_eV": -6.7, "upper_mark_eV": -1.0}}, "states_at_the_fermi_level_per_eV_per_atom": 0.23, "mean_states_per_eV_per_atom_in_ranges_from_the_fermi_level": {"−1.5 to 0 eV": 0.37, "−0.3 to 0 eV": 0.21, "0 to 0.3 eV": 0.73, "0 to 1.5 eV": 1.12}, "shares_at_the_fermi_level_percent": {"Ti 3d": 45, "Rh 4d": 22, "Pt 5d": 14, "In 5p": 13, "the rest": 5}, "states_at_the_fermi_level_per_eV_per_atom_of_its_element": {"Ti 3d": 0.41, "Rh 4d": 0.2, "Pt 5d": 0.12, "In 5s": 0.003, "In 5p": 0.12}}, "ground_state": {"method": "r²SCAN", "program": "our DFT code", "energy_above_hull_meV_per_atom": 25, "magnetic_order": "none"}, "notes_on_the_results": {"notes": ["Within 1.5 eV of the Fermi level the density of states, per eV and atom and averaged over about 0.1 eV, is highest (2.11) at +0.90 eV. It stays above half of that from +0.73 to +1.13 eV. Within 1.5 eV of the Fermi level it is lowest (0.18) at −0.05 eV."]}, "run_times": {"this_property": ["Our DFT code, r²SCAN single point with density of states (4 atoms, 10×10×10 k-mesh, 18×18×18 k-mesh for the density of states): 42 s on 4 vCPUs (AMD EPYC)."]}}